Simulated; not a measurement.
{"formula": "C10H16Cl5Cu3N4Se2", "space_group": "C2/c", "property": "band gap", "method": {"name": "HSE06, without phonons or spin–orbit coupling, but for the values that name the coupling", "program": "dft", "known_error": "In our tests on 80 compounds of Cu or Ag, HSE06 missed the measured gap by 0.35 eV on average, and was usually too narrow."}, "notes": ["Coordinates of k are in the reciprocal axes of the conventional cell.", "The remaining notes are on the crystal's structure and ground state.", "r²SCAN binds monovalent Cu in halides too weakly against divalent Cu and the metal, by 0.3 to 0.5 eV for each Cu atom in our tests against measurement. So it makes the real CuCl, CuBr and CuI unstable, and halides with less Cu too stable."], "structure": {"cell": {"a": 12.184, "b": 12.176, "c": 13.733, "beta": 108.87}, "sites": [["N", "8f", 0.1527, 0.2237, 0.3014], ["N", "8f", 0.1771, 0.1284, 0.1765], ["H", "8f", 0.0352, 0.2935, 0.3667], ["H", "8f", 0.1222, 0.1839, 0.4378], ["H", "8f", 0.1384, 0.0662, 0.0289], ["H", "8f", 0.1344, 0.0315, 0.6242], ["H", "8f", 0.1827, 0.3169, 0.4349], ["H", "8f", 0.1953, 0.3818, 0.2548], ["H", "8f", 0.2282, 0.2603, 0.0969], ["H", "8f", 0.2294, 0.4819, 0.8822], ["Cu", "4e", 0, 0.7483, 0.25], ["Cu", "8f", 0.0009, 0.4316, 0.9081], ["C", "8f", 0.1212, 0.2561, 0.3909], ["C", "8f", 0.1464, 0.1212, 0.2622], ["C", "8f", 0.1805, 0.0389, 0.1076], ["C", "8f", 0.1881, 0.295, 0.2402], ["C", "8f", 0.2036, 0.2352, 0.162], ["Se", "8f", 0.0994, 0.0067, 0.8141], ["Cl", "4e", 0, 0.502, 0.25], ["Cl", "8f", 0.0062, 0.239, 0.9067], ["Cl", "8f", 0.152, 0.4988, 0.5462]], "relaxed_in": "r²SCAN+rVV10", "starting_structure": "a measured one from the Crystallography Open Database"}, "values": {"band_gap_eV": 1.68, "gap_type": "indirect, but nearly direct", "valence_top_at": "zone-boundary point k = (0.5, 0.5, 0)", "conduction_bottom_at": "zone-boundary point k = (0, 1, 0)", "least_direct_gap_eV": 1.71, "least_direct_gap_at": "zone-boundary point k = (0.5, 0.5, 0)", "band_gap_with_spin_orbit_eV": 1.65}, "ground_state": {"method": "r²SCAN+rVV10", "program": "dft", "energy_above_hull_meV_per_atom": 262, "band_gap_eV": 0.73, "magnetic_order": "none"}, "notes_on_the_results": {"notes": ["The gap with spin–orbit coupling is HSE06's, less the 0.03 eV that the coupling takes from the gap in r²SCAN on this structure."]}, "run_times": {"this_property": ["HSE06 single point with band energies (80 atoms, 9 k-points, bands at 7 k-points): 56 s on 32 vCPUs (AMD EPYC).", "r²SCAN single point, 2 runs (80 atoms): 11 s (12 k-points) and 24 s (45 k-points) on 16 vCPUs (AMD EPYC).", "r²SCAN single point with band energies, 3 runs (80 atoms, 30 k-points): from 40 s (bands at 43 k-points) to 53 s (bands at 53 k-points) on 16 vCPUs (AMD EPYC), summing to 2.2 min.", "r²SCAN+SOC single point with band energies (80 atoms, 18 k-points, with a search for the band edges over many further k-points): 55 s on 16 vCPUs (AMD EPYC).", "Together these used 90 vCPU-minutes.", "Of these, the runs added for a study of the band edges with spin–orbit coupling (methods run: r²SCAN, r²SCAN+SOC) used 60 vCPU-minutes.", "A calculation may also rest on runs that weren't added for it."]}}